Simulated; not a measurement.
{"formula": "Na4BeH6", "space_group": "Cc", "property": "band gap", "method": {"name": "HSE06, without phonons or spin–orbit coupling, but for the values that name the coupling", "program": "dft", "known_error": "In our tests on crystals other than halides to which it gave 4 to 6 eV, HSE06 missed 14 measured band gaps by 0.4 eV on average, nearly always too narrow, and 28 edges of absorption by as much, either way."}, "notes": ["HSE06's band edges were sought on its k-mesh, at points where the ground state's bands lie at or near their edges, and where its own levels pointed to a narrower gap. So a place that symmetry doesn't fix is usually taken from those bands, and is only rough.", "Coordinates of k are in the reciprocal axes of the conventional cell."], "values": {"band_gap_eV": 5.39, "gap_type": "indirect, but nearly direct", "valence_top_at": "Γ", "conduction_bottom_at": "near k = (0.12, 0.2, 0.37)", "least_direct_gap_eV": 5.41, "least_direct_gap_at": "Γ", "band_gap_with_spin_orbit_eV": 5.39}, "structure": {"cell": {"a": 10.79, "b": 5.82, "c": 10.843, "beta": 114.42}, "sites": [["Na", "4a", 0, 0.1137, 0], ["Na", "4a", 0.1173, 0.3081, 0.3483], ["Na", "4a", 0.2916, 0.3554, 0.6938], ["Na", "4a", 0.3486, 0.1248, 0.0101], ["Be", "4a", 0.0642, 0.2214, 0.7579], ["H", "4a", 0.0864, 0.4263, 0.6905], ["H", "4a", 0.1269, 0.0251, 0.7223], ["H", "4a", 0.1298, 0.2639, 0.9038], ["H", "4a", 0.3168, 0.2446, 0.5144], ["H", "4a", 0.419, 0.307, 0.2139], ["H", "4a", 0.4462, 0.2816, 0.8942]], "relaxed_in": "r²SCAN", "starting_structure": "a calculated one from the Alexandria database"}, "ground_state": {"method": "r²SCAN", "program": "dft", "energy_above_hull_meV_per_atom": 43, "band_gap_eV": 4.75, "magnetic_order": "none"}, "notes_on_the_results": {"notes": ["Spin–orbit coupling doesn't change the gap in r²SCAN on this structure, and so is taken not to change HSE06's."]}, "run_times": {"this_property": ["HSE06 single point with band energies (22 atoms, 25 k-points, bands at 7 k-points): 24 s on 16 vCPUs (Intel Xeon).", "r²SCAN+SOC single point with band energies (22 atoms, 32 k-points, with a search for the band edges over many further k-points): 34 s on 16 vCPUs (Intel Xeon).", "Together these used 15 vCPU-minutes.", "Of these, the runs added for a study of the band edges with spin–orbit coupling (methods run: r²SCAN+SOC) used 9.1 vCPU-minutes.", "A calculation may also rest on runs that weren't added for it."]}}